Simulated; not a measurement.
{"material": "amorphous Hf₀.₆P₀.₄O₁.₆N₀.₄ on 4H-SiC", "family": "amorphous insulators on GaN and silicon carbide", "design": {"channel": "4H-SiC", "host": "Hf", "guest": "P", "share": 0.4, "nitrogen": 0.2}, "what": "one cell of amorphous Hf₀.₆P₀.₄O₁.₆N₀.₄", "formula": "Hf21N14O56P14", "method": "Quenched from the melt with the learned potential PET-MAD, which also gave the vibrations, and relaxed with its cell in r²SCAN (our DFT code). The gap with vibrations is from one snapshot, so its difference from the gap at rest is noisy. A gap is at Γ. It passes over one filled level for every 20 anions, and up to as many empty ones that are spread over fewer than ten atoms. The optical permittivity is from r²SCAN in VASP.", "check_against_measurements": {"summary": "Barriers for holes were compared with 18 photoemission values from three groups, mostly of simple oxides on GaN. A change of insulator within one group's values was 0.63 eV off, against 1.03 eV for predicting no change, but among the metal oxides alone it was hardly better than predicting no change. Barriers for electrons failed the same check (1.6 eV off, no better than no change), and oxynitrides, the interface's own dipole and the other properties are unchecked.", "properties": {"barrier for holes": {"bar": "missed, with an error in a change of 0.63 eV, where 0.5 was allowed and predicting no change gives 1.03", "least_change_taken_as_resolved": "0.65 eV"}}, "failed": {"barrier for electrons": "an error in a change of 1.63 eV, against a bar of 0.50 and 1.60 for predicting no change"}}, "known_limit": "Against 12 measured cases on GaN and SiC, ten of this method's conduction edges were within about 0.8 eV, as often high as low. MgO's was about 3 eV too low, and that of an oxide of Al and Ti 1.5 eV too high. So a change in the barrier for electrons between insulators was no better than predicting none.", "caveats": ["By our own rule, a cell is partly crystallised if its cations' strongest Bragg peak is over half a perfect crystal's. Glassy ones have 0.15 to 0.4 of it, and some lie between.", "The hybrid's gaps of these glasses can miss those of real films by about 2 eV either way. Silica's is 9.9 eV against a measured 8.9 (Afanas'ev and Stesmans, 2000), and MgO's barriers on GaN are 2.3 eV for holes and 0.1 for electrons, against a measured 1.2 and 2.8 (Supardan and colleagues, 2019)."], "quench_ps": 13.8, "partly_crystallised": false, "density_g_cm3": 5.644, "optical_permittivity_zz": 3.339, "gap_ev": {"r2scan": 4.33, "hse06": 5.298, "dielectric_dependent_pbe0": 6.499, "dielectric_dependent_pbe0_with_vibrations": 6.26}, "cations": {"Hf": {"anions_around": 6.095, "median_bond_angstrom": 2.096}, "P": {"anions_around": 4.0, "median_bond_angstrom": 1.562}}, "largest_force_left_ev_angstrom": 0.179, "structure_from_learned_potential": {"lattice_angstrom": [[11.449, 0.0, 0.0], [0.0, 11.449, 0.0], [0.0, 0.0, 11.449]], "sites_fractional": [["O", 0.2682, 0.0842, 0.5166], ["O", 0.7119, 0.7181, 0.9976], ["O", 0.64, 0.6517, 0.3873], ["O", 0.1815, 0.2211, 0.3812], ["O", 0.2692, 0.8744, 0.8263], ["O", 0.0083, 0.9256, 0.8098], ["Hf", 0.4976, 0.4465, 0.8097], ["Hf", 0.4813, 0.4737, 0.214], ["P", 0.3081, 0.5496, 0.9411], ["Hf", 0.5464, 0.7028, 0.0279], ["Hf", 0.1729, 0.0185, 0.878], ["Hf", 0.0962, 0.1962, 0.5512], ["Hf", 0.5867, 0.0936, 0.4225], ["N", 0.5508, 0.429, 0.3656], ["O", 0.249, 0.4768, 0.0399], ["O", 0.83, 0.4573, 0.0337], ["Hf", 0.1868, 0.4392, 0.6784], ["N", 0.3958, 0.1319, 0.2854], ["O", 0.3365, 0.3544, 0.2638], ["P", 0.3816, 0.2391, 0.2024], ["O", 0.2818, 0.1819, 0.8504], ["O", 0.4556, 0.8481, 0.9648], ["P", 0.627, 0.1863, 0.1446], ["Hf", 0.4317, 0.1518, 0.9531], ["O", 0.0873, 0.371, 0.5277], ["O", 0.7236, 0.0007, 0.4838], ["N", 0.3463, 0.8989, 0.6154], ["O", 0.1458, 0.5891, 0.5671], ["O", 0.5632, 0.1025, 0.061], ["O", 0.3184, 0.4529, 0.5257], ["P", 0.0176, 0.9113, 0.6732], ["Hf", 0.8035, 0.6235, 0.4783], ["O", 0.2414, 0.6713, 0.9347], ["P", 0.6464, 0.3856, 0.4585], ["O", 0.8944, 0.9677, 0.3546], ["O", 0.371, 0.7104, 0.1267], ["N", 0.1327, 0.9997, 0.6525], ["O", 0.5725, 0.7385, 0.8138], ["Hf", 0.4634, 0.5415, 0.4848], ["O", 0.4914, 0.1222, 0.5563], ["O", 0.787, 0.6909, 0.2319], ["N", 0.867, 0.2733, 0.8751], ["O", 0.1974, 0.9022, 0.4457], ["P", 0.5863, 0.7007, 0.6853], ["O", 0.0809, 0.0394, 0.2694], ["O", 0.1261, 0.8795, 0.9931], ["O", 0.411, 0.7305, 0.4733], ["Hf", 0.8422, 0.6306, 0.0622], ["N", 0.0658, 0.7779, 0.6739], ["O", 0.953, 0.6935, 0.9463], ["Hf", 0.4123, 0.7709, 0.2835], ["O", 0.9712, 0.1468, 0.4342], ["O", 0.5877, 0.4352, 0.5701], ["P", 0.8373, 0.9288, 0.4801], ["N", 0.4475, 0.5591, 0.9574], ["O", 0.9254, 0.6131, 0.6076], ["O", 0.7644, 0.4499, 0.4488], ["N", 0.9158, 0.9501, 0.5913], ["N", 0.6108, 0.5764, 0.1631], ["O", 0.9944, 0.6091, 0.1656], ["Hf", 0.2098, 0.3905, 0.3974], ["N", 0.7271, 0.2606, 0.0939], ["O", 0.9044, 0.1549, 0.2253], ["O", 0.6634, 0.4779, 0.8302], ["O", 0.9806, 0.205, 0.6873], ["O", 0.4893, 0.6043, 0.667], ["Hf", 0.2936, 0.8481, 0.0451], ["P", 0.9992, 0.5346, 0.2743], ["Hf", 0.4409, 0.8814, 0.79], ["P", 0.449, 0.8471, 0.532], ["N", 0.5457, 0.8269, 0.6292], ["O", 0.3004, 0.9016, 0.2235], ["Hf", 0.9057, 0.3087, 0.1232], ["P", 0.2324, 0.9587, 0.5614], ["O", 0.0655, 0.3088, 0.0648], ["Hf", 0.724, 0.3521, 0.9302], ["O", 0.6488, 0.1199, 0.2567], ["Hf", 0.2004, 0.3206, 0.9629], ["O", 0.2309, 0.2648, 0.6464], ["O", 0.4533, 0.3167, 0.7045], ["O", 0.9324, 0.4176, 0.2556], ["Hf", 0.3816, 0.1744, 0.6752], ["O", 0.6995, 0.6598, 0.6327], ["O", 0.5192, 0.2841, 0.1756], ["Hf", 0.2474, 0.0453, 0.329], ["N", 0.2923, 0.4643, 0.8269], ["O", 0.0806, 0.5842, 0.763], ["O", 0.8151, 0.8008, 0.4601], ["O", 0.0797, 0.3509, 0.8134], ["O", 0.3968, 0.5876, 0.3178], ["O", 0.3037, 0.0204, 0.0013], ["P", 0.9853, 0.246, 0.8155], ["O", 0.4624, 0.0533, 0.7982], ["O", 0.6634, 0.2533, 0.4545], ["O", 0.4766, 0.9229, 0.4228], ["P", 0.6542, 0.6793, 0.2517], ["P", 0.0494, 0.6426, 0.6423], ["Hf", 0.0853, 0.7511, 0.8686], ["N", 0.5731, 0.7878, 0.2151], ["N", 0.3253, 0.2386, 0.0757], ["O", 0.5383, 0.2993, 0.9165], ["O", 0.128, 0.5039, 0.2987], ["O", 0.0578, 0.1533, 0.8875], ["O", 0.9484, 0.5948, 0.3811], ["P", 0.9638, 0.0826, 0.3182]]}, "structure_after_r2scan": {"lattice_angstrom": [[11.786, 0.191, 0.376], [0.191, 11.834, 0.049], [0.376, 0.049, 11.141]], "sites_fractional": [["O", 0.2662, 0.1296, 0.5321], ["O", 0.6895, 0.6597, 0.9589], ["O", 0.6685, 0.6588, 0.3662], ["O", 0.1447, 0.2718, 0.3938], ["O", 0.2769, 0.8829, 0.8376], ["O", 0.0314, 0.9068, 0.8047], ["Hf", 0.5239, 0.4127, 0.8102], ["Hf", 0.4888, 0.4595, 0.2631], ["P", 0.3262, 0.542, 0.8678], ["Hf", 0.5313, 0.6698, 0.0124], ["Hf", 0.1592, 0.9933, 0.9055], ["Hf", 0.0992, 0.2162, 0.559], ["Hf", 0.6239, 0.1218, 0.4687], ["N", 0.5593, 0.4258, 0.4135], ["O", 0.2352, 0.4444, 0.8967], ["O", 0.8359, 0.4468, 0.0307], ["Hf", 0.195, 0.4259, 0.6999], ["N", 0.3395, 0.1436, 0.26], ["O", 0.3234, 0.3726, 0.263], ["P", 0.3568, 0.2576, 0.195], ["O", 0.2812, 0.1217, 0.879], ["O", 0.4439, 0.8271, 0.9706], ["P", 0.6136, 0.2009, 0.1678], ["Hf", 0.4555, 0.1695, 0.9462], ["O", 0.0859, 0.3898, 0.5712], ["O", 0.7472, 0.0178, 0.5266], ["N", 0.3621, 0.957, 0.6097], ["O", 0.1514, 0.6016, 0.5019], ["O", 0.5602, 0.1191, 0.0815], ["O", 0.3011, 0.4137, 0.5336], ["P", 0.042, 0.9035, 0.6611], ["Hf", 0.801, 0.6449, 0.4817], ["O", 0.2549, 0.6545, 0.8992], ["P", 0.6508, 0.3962, 0.5096], ["O", 0.9009, 0.9796, 0.3683], ["O", 0.3596, 0.6689, 0.1231], ["N", 0.1342, 0.0027, 0.6338], ["O", 0.5391, 0.7268, 0.796], ["Hf", 0.4337, 0.5127, 0.5403], ["O", 0.4995, 0.1703, 0.5801], ["O", 0.7734, 0.6906, 0.1726], ["N", 0.8772, 0.2436, 0.9224], ["O", 0.234, 0.949, 0.423], ["P", 0.5853, 0.7248, 0.6626], ["O", 0.0751, 0.0573, 0.2735], ["O", 0.1215, 0.8254, 0.9912], ["O", 0.4218, 0.8052, 0.4479], ["Hf", 0.8387, 0.6155, 0.0192], ["N", 0.0983, 0.7751, 0.6504], ["O", 0.9464, 0.6818, 0.8984], ["Hf", 0.4112, 0.734, 0.2803], ["O", 0.9756, 0.1447, 0.4634], ["O", 0.5628, 0.4116, 0.6249], ["P", 0.8469, 0.9329, 0.4967], ["N", 0.4432, 0.531, 0.9327], ["O", 0.9451, 0.641, 0.5802], ["O", 0.7447, 0.4805, 0.5156], ["N", 0.9296, 0.9284, 0.6001], ["N", 0.5915, 0.5626, 0.1712], ["O", 0.9799, 0.5929, 0.128], ["Hf", 0.1822, 0.4262, 0.4082], ["N", 0.7175, 0.2711, 0.1231], ["O", 0.8963, 0.1679, 0.2571], ["O", 0.6815, 0.4494, 0.8233], ["O", 0.9704, 0.2114, 0.7009], ["O", 0.5176, 0.645, 0.5908], ["Hf", 0.2843, 0.8046, 0.0436], ["P", 0.9815, 0.5328, 0.2481], ["Hf", 0.4424, 0.8861, 0.7951], ["P", 0.4682, 0.898, 0.522], ["N", 0.5469, 0.8536, 0.6275], ["O", 0.3061, 0.8557, 0.2183], ["Hf", 0.9063, 0.295, 0.1264], ["P", 0.2463, 0.9998, 0.545], ["O", 0.0724, 0.2766, 0.0783], ["Hf", 0.7368, 0.3428, 0.9452], ["O", 0.6246, 0.1451, 0.2913], ["Hf", 0.1909, 0.2743, 0.9495], ["O", 0.2205, 0.2571, 0.7012], ["O", 0.42, 0.2729, 0.7973], ["O", 0.9274, 0.415, 0.2457], ["Hf", 0.3669, 0.152, 0.6905], ["O", 0.7097, 0.6943, 0.6432], ["O", 0.5014, 0.2905, 0.1938], ["Hf", 0.2398, 0.0158, 0.2466], ["N", 0.3532, 0.5153, 0.726], ["O", 0.0988, 0.5826, 0.7217], ["O", 0.8083, 0.8186, 0.4591], ["O", 0.0592, 0.3475, 0.837], ["O", 0.3932, 0.5757, 0.369], ["O", 0.2279, 0.9888, 0.0662], ["P", 0.9846, 0.2388, 0.8318], ["O", 0.4791, 0.0455, 0.8152], ["O", 0.6985, 0.2752, 0.5024], ["O", 0.5287, 0.9824, 0.4396], ["P", 0.6527, 0.6727, 0.2295], ["P", 0.0705, 0.6495, 0.6013], ["Hf", 0.0914, 0.732, 0.8457], ["N", 0.5605, 0.7693, 0.1944], ["N", 0.3337, 0.2632, 0.0555], ["O", 0.5747, 0.2874, 0.9267], ["O", 0.1053, 0.514, 0.279], ["O", 0.0698, 0.1456, 0.8845], ["O", 0.9148, 0.5989, 0.348], ["P", 0.964, 0.0944, 0.3409]]}, "run_times": ["r²SCAN and HSE06 on the channel's crystal in our DFT code (8 atoms): 8 s on 16 vCPUs (Intel Xeon).", "melt, quench and vibrations of the glass with PET-MAD, 6 runs (105 atoms): 965 to 1,811 s each on 4 vCPUs (AMD EPYC, Intel Xeon).", "r²SCAN relaxation of the glass in our DFT code, 6 runs (105 atoms): 130 to 598 s each on 16 vCPUs (AMD EPYC, Intel Xeon).", "levels of the glass in our DFT code, once with HSE06 and twice with dielectric-dependent PBE0, 6 runs (105 atoms): 402 to 1,200 s each on 16 vCPUs (AMD EPYC, Intel Xeon).", "melt and quench of the insulator on the channel with PET-MAD, 10 runs (284 atoms): 793 to 1,548 s each on 16 vCPUs (AMD EPYC, Intel Xeon).", "r²SCAN relaxation of the stack in our DFT code, 10 runs (380 atoms): 249 to 449 s each on 16 vCPUs (AMD EPYC, Intel Xeon)."]}